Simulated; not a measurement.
{"formula": "InGaP2", "space_group": "P-4m2", "property": "point defect", "of": {"defect": "P on In's site"}, "method": {"name": "HSE06 supercell at one k-point, with the atoms relaxed from where r²SCAN left them after a search in PBEsol, and corrected for its size, with r²SCAN's changes of energy in a larger supercell of 96 atoms", "program": "VASP 6.6.1, with our DFT code for the band gap and the permittivities, and pydefect 0.10.1 for the correction", "known_error": "This sort of defect wasn't checked systematically, but donors' levels deeper than 0.1 eV were 0.3 eV from measured ones on average, and anion vacancies' 0.5 eV; those tests had no larger supercell and no relaxation in the hybrid."}, "notes": ["Charges from +2 to −4 were calculated, in a supercell of 48 atoms whose images lie 10.6 Å apart. There, at one mean-value k-point, away from Γ, VASP relaxed 26 defect structures with PBEsol, and then, with r²SCAN, the best at each charge that the defect held. A relaxation stops, often at its first step in the second functional, once it is predicted to gain under 4 meV more in the first or 8 meV in the second, and that gain is counted. One that runs out of steps may have up to 50 meV left. The size correction (after Kumagai and Oba) uses a static permittivity of 12.2 to 12.3 by axis.", "Only the nearest neighbours are listed, so longer bonds may be left out.", "The remaining notes are on the crystal's structure and ground state.", "The gap in r²SCAN is typically 20 to 30% too narrow, by our tests."], "caution": "Some of these results are doubtful; see the notes after them.", "structure": {"cell": {"a": 4.002, "c": 5.718}, "sites": [["In", "1a", 0, 0, 0], ["Ga", "1c", 0.5, 0.5, 0.5], ["P", "2g", 0, 0.5, 0.2714]], "relaxed_in": "r²SCAN", "starting_structure": "an ordered model of a disordered alloy, made by putting other elements into a structure from the Materials Project or the Crystallography Open Database and relaxing it with the learned potential PET-OMat"}, "values": {"host_band_gap_eV": 1.76, "stable_charges": [2, 1, 0, -1], "transition_levels": [{"charges": "+2/+1", "above_valence_band_eV": 1.06, "below_conduction_band_eV": 0.7}, {"charges": "+1/0", "above_valence_band_eV": 1.1, "below_conduction_band_eV": 0.66}, {"charges": "0/-1", "above_valence_band_eV": 1.74, "below_conduction_band_eV": 0.02}], "capture_of_a_carrier": {"charge_before": 1, "captures": "hole", "zero_phonon_line_eV": 1.06, "relaxation_energy_eV": 0.32, "mean_phonon_energy_meV": 32, "huang_rhys_factor": 9.8, "classical_barrier_to_nonradiative_capture_eV": 0.43, "emission_peak_if_radiative_eV": 0.74, "emission_width_at_300_K_eV": 0.32}}, "ground_state": {"method": "r²SCAN", "program": "our DFT code", "energy_above_hull_meV_per_atom": 29, "magnetic_order": "none"}, "notes_on_the_results": {"notes": ["VASP then relaxed the perfect cell and seven of the defect's structures in HSE06, on the same lattice. The perfect cell's atoms moved by up to 0.01 Å, which gained 0.00 eV, and the defect's structures were given the same moves beforehand. The valence-band top is the perfect cell's highest level, moved by r²SCAN's step from its k-point to the true top. The gap of 1.76 eV is HSE06's by our DFT code on r²SCAN's structure, plus the 0.01 eV by which relaxing widened it at the cell's k-point.", "With r²SCAN, VASP also relaxed the states that are stable or nearly so in a larger supercell, of 96 atoms whose images lie 14.0 Å apart, and corrected them likewise. That changed their energies by −0.01 eV at +2, +0.03 eV at +1, +0.05 eV at 0, +0.04 eV at −1 and +0.04 eV at −2. HSE06 wasn't run in that cell, and its energies at those charges are given the same changes.", "As the Fermi level rises through the gap, the defect's charge goes from +2 to +1, then 0, then −1. (+2/+1) lies 1.06 eV above the valence-band top and 0.70 eV below the conduction-band bottom. (+1/0) lies 1.10 eV above the valence-band top and 0.66 eV below the conduction-band bottom. (0/−1) lies 1.74 eV above the valence-band top and 0.02 eV below the conduction-band bottom.", "Counting from the valence-band top, the study from r²SCAN's energies, in HSE06's gap of 1.75 eV on r²SCAN's structure, has (+2/+1) at 0.91 eV; (+1/0) at 1.09 eV; (0/−1) at 1.59 eV.", "At a charge of +2, it has 4 P at 2.26 Å, where In had 4 P at 2.53 Å. At a charge of +1, with one unpaired electron and 69% of the atoms' spin on four P, it has 4 P at 2.30 to 2.36 Å, where In had 4 P at 2.53 Å. At a charge of 0, it has 3 P at 2.22 to 2.27 Å, where In had 4 P at 2.53 Å, and lies 1.3 Å off the site. At a charge of −1, with one unpaired electron and 65% of the atoms' spin on two P, it has 3 P at 2.21 to 2.57 Å, where In had 4 P at 2.53 Å, and lies 1.1 Å off the site.", "At a charge of −2 it can rearrange, but the best such structure that was found misses being stable by 0.19 eV where it comes nearest: it has 2 P at 2.18 Å, where In had 4 P at 2.53 Å, and lies 0.9 Å off the site.", "The defect's own relaxation in HSE06 gained 0.00 eV at +2, 0.00 eV at +1, 0.00 eV at 0, 0.01 eV at −1, 0.01 eV at −2, 0.01 eV at −3 and 0.02 eV at −4.", "At a charge of +1 the defect can capture a hole from the valence-band top, which frees 1.06 eV. The atoms then move, by 2.2 amu^½ Å in mass-weighted distance, and give 0.32 eV to phonons, so the emission peaks at 0.74 eV. Of that relaxation, 0.06 eV is the correction for the cell's size, mostly for the ions' polarisation beyond it. The motion and its forces are only those within the cell. By the forces that set off that motion, the phonons' mean energy is 32 meV, and so the Huang–Rhys factor is 9.8. That makes the band 0.24 eV wide at half its height in the cold, and 0.32 eV at 300 K. The two states' parabolas cross 0.43 eV up, which is the classical barrier to capture without light. Any error in HSE06's gap passes into these energies. Stiff modes rule the phonons' mean energy, so the Huang–Rhys factor is a lower bound. In our one test, HSE06 put the emission of C in GaN 0.6 eV too low.", "The charge +1 is stable by only 0.02 eV, which is within this method's error, so it may not be stable at all. The level (0/−1) lies so near the conduction-band bottom that the charge −1 may not be stable.", "The remaining notes are on the crystal's structure and ground state.", "Another structure of this formula, one from Alexandria in space group I-42d, lies 17 meV per atom below the crystal."]}, "run_times": {"this_property": ["Our DFT code, r²SCAN single point (4 atoms, 96 k-points): 8 s on 4 vCPUs (Intel Xeon Platinum 8488C).", "Our DFT code, HSE06 single point with band energies (4 atoms, 245 k-points, bands at 1 k-point): 27 s on 16 vCPUs (AMD EPYC).", "Our DFT code, r²SCAN single point with band energies (4 atoms, 245 k-points, bands at 4 k-points): 6 s on 4 vCPUs (AMD EPYC).", "Our DFT code, r²SCAN DFPT Γ-point phonons, permittivity and Born charges with their ground state (4 atoms, 256 k-points, 864-point k-mesh for the density and further k-points of its own for the field's response): 58 s on 4 vCPUs (Intel Xeon 6975P-C).", "pydefect, finite-size charge corrections, 39 runs: 2 to 3 s each on 4 vCPUs (AMD EPYC), summing to 83 s.", "Its runs, timed or not, include those on the perfect crystal, and the semilocal search for the defect's structures."]}}